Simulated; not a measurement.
{"formula": "FeBe4Si", "space_group": "F-43m", "property": "effective masses", "method": {"name": "r²SCAN without spin–orbit coupling or phonons, as the bare bands' conductivity masses, averaged over each edge's carriers at 300 K", "program": "The DFT code and BoltzTraP2 26.3.1", "known_error": "We have no test on the edges of a gap that may lie between d levels, whose masses depend strongly on the functional."}, "notes": ["The distance to the next band is the least at one k-point, among the states within 0.1 eV of the edge.", "Coordinates of k are in the reciprocal axes of the conventional cell.", "The remaining notes are on the crystal's structure and ground state.", "In an intermetallic compound, boride, carbide or silicide of a transition metal, the gap in r²SCAN can be too wide as well as too narrow."], "caution": "Some of these results are doubtful; see the notes after them.", "values": {"electron_mass_mₑ": 0.76, "electron_density_of_states_mass_mₑ": 3.7, "effective_density_of_conduction_states_at_300_K_per_cm3": 1.8e+20, "conduction_bottom_at": "near k = (0.39, 0, 0)", "distance_to_the_next_conduction_band_eV": 1.56, "hole_mass_mₑ": 1.4, "hole_density_of_states_mass_mₑ": 4.7, "effective_density_of_valence_states_at_300_K_per_cm3": 2.6e+20, "valence_top_at": "X", "distance_to_the_next_valence_band_eV": 0.95}, "structure": {"cell": {"a": 5.81}, "sites": [["Fe", "4a", 0, 0, 0], ["Be", "16e", 0.6257, 0.6257, 0.6257], ["Si", "4c", 0.25, 0.25, 0.25]], "relaxed_in": "r²SCAN", "starting_structure": "a calculated one from the Alexandria database"}, "ground_state": {"method": "r²SCAN", "program": "dft", "energy_above_hull_meV_per_atom": 0, "magnetic_order": "none"}, "notes_on_the_results": {"notes": ["HSE06 puts the valence top near k = (0.17, 0.17, 0), so the holes' masses may differ from these."]}, "run_times": {"this_property": ["r²SCAN single point with band energies, 7 runs (6 atoms, 432 k-points): from 3 s (bands at 106 k-points) to 7 s (bands at 320 k-points) on 4 vCPUs (AMD EPYC), summing to 34 s.", "BoltzTraP2, band interpolation and Boltzmann transport (6 atoms, 4 bands, 555 irreducible k-points): 34 s on 4 vCPUs (Intel Xeon).", "Together these used 4.5 vCPU-minutes."]}}